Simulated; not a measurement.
{"formula": "MoRhPt", "space_group": "I4mm", "property": "Bader charges", "method": {"name": "r²SCAN, with Bader's analysis of the density", "program": "our DFT code", "known_error": "In our tests on over 100 crystals, our DFT code's and VASP's mean charges of an element differed by 0.01 e in the median, and by about 0.3 e at most, in perchlorates, where our DFT code's match a calculation with all the electrons."}, "notes": ["A Bader charge is not an oxidation state: in a salt it's usually smaller, and in an alloy it also counts how the atoms share the space.", "Our own script averages the atoms' charges, and gives any maximum of the density on a bond between two like atoms of a non-metal or metalloid to those atoms.", "Electrons between the atoms, as in an electride, count as an atom's unless the density has a maximum there.", "The values leave out spin–orbit coupling."], "caution": "The crystal's structure or ground state is in some doubt; see the notes after the results.", "values": {"mean_charges_e": {"Mo": 0.88, "Rh": -0.32, "Pt": -0.55}, "mean_basin_volumes_Å3": {"Mo": 12.6, "Rh": 14.8, "Pt": 16.8}}, "structure": {"cell": {"a": 2.743, "c": 11.748}, "sites": [["Mo", "2a", 0, 0, 0], ["Rh", "2a", 0, 0, 0.3446], ["Pt", "2a", 0, 0, 0.6674]], "relaxed_in": "r²SCAN", "starting_structure": "a calculated one from the Alexandria database"}, "ground_state": {"method": "r²SCAN", "program": "our DFT code", "energy_above_hull_meV_per_atom": 44, "magnetic_order": "none"}, "notes_on_the_results": {"notes": ["The remaining notes are on the crystal's structure and ground state.", "Another structure of this formula, one from Alexandria in space group Imm2, lies 43 meV per atom below the crystal."]}, "run_times": {"this_property": ["Our DFT code, r²SCAN single point with Bader charges (3 atoms, 4,608 k-points): 11 s on 4 vCPUs (AMD EPYC)."]}}